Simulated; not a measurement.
{"series": "Defects on Ga's site in β-Ga2O3, at a charge of −2, as scatterers of heat", "what_changes": "the guest", "about": "These values are gathered from the members' own records, and the series may have further members that aren't given here. A pair of members is compared in the methods that have both. The methods disagree on it if two put it in opposite orders, each by more than any stated margin, and it's otherwise too close to tell if one is within that margin. Signs are counted likewise. A percentage is null where the mean size is within the margin. Agreement between methods doesn't show that they're right.", "quantities": [{"quantity": "the thermal resistivity that 1e20 defects per cm³ add at 300 K, in m K/kW", "methods_and_checks": ["Each value is from VASP's force constants in that method, our T-matrix for one defect, and phono3py's Boltzmann equation, with our own sum over the three lowest branches. HSE06 and PBEsol take part of their force constants from r²SCAN, so the three aren't independent. Scattering by free carriers is left out, and for dopants that give them the measured added resistivity is typically four times r²SCAN's. For other impurities r²SCAN's is typically off by a factor of 1.6, either way. Both missed our pass mark of 1.5. Defects nearly always lower the conductivity, so the tally of signs says little here."], "members": [{"member": "Li", "note": "It's at 4i (0.0907, 0, 0.295).", "r²SCAN": 6.96, "HSE06": 7.38, "PBEsol": 7.53}, {"member": "Na", "note": "It's at 4i (0.3412, 0, 0.1853).", "r²SCAN": 6.91, "HSE06": 6.76, "PBEsol": 7.51}, {"member": "K", "note": "It's at 4i (0.3412, 0, 0.1853).", "r²SCAN": 15.1, "HSE06": 13.6, "PBEsol": 16.1}], "agreement": {"all methods": {"on_each_member's_sign": {"agree": 3, "disagree": 0}, "on_each_pair's_order": {"agree": 3, "disagree": 0}}, "HSE06 against r²SCAN": {"on_each_member's_sign": {"agree": 3, "disagree": 0}, "on_each_pair's_order": {"agree": 3, "disagree": 0}, "mean_difference": -0.41, "mean_absolute_difference_as_percent_of_the_mean_size": 7.1, "mean_absolute_difference_in_changes_between_members_as_percent_of_their_mean_size": 23.4}, "PBEsol against r²SCAN": {"on_each_member's_sign": {"agree": 3, "disagree": 0}, "on_each_pair's_order": {"agree": 3, "disagree": 0}, "mean_difference": 0.723, "mean_absolute_difference_as_percent_of_the_mean_size": 7.5, "mean_absolute_difference_in_changes_between_members_as_percent_of_their_mean_size": 5.3}}}, {"quantity": "the fall in the conductivity, as a mean over directions, at 300 K with 1e20 defects per cm³, in per cent", "methods_and_checks": ["Each value is from VASP's force constants in that method, our T-matrix for one defect, and phono3py's Boltzmann equation, with our own sum over the three lowest branches. HSE06 and PBEsol take part of their force constants from r²SCAN, so the three aren't independent. Scattering by free carriers is left out, and for dopants that give them the measured added resistivity is typically four times r²SCAN's. For other impurities r²SCAN's is typically off by a factor of 1.6, either way. Both missed our pass mark of 1.5. Defects nearly always lower the conductivity, so the tally of signs says little here."], "members": [{"member": "Li", "note": "It's at 4i (0.0907, 0, 0.295).", "r²SCAN": 11.7, "HSE06": 10.8, "PBEsol": 11.5}, {"member": "Na", "note": "It's at 4i (0.3412, 0, 0.1853).", "r²SCAN": 11.6, "HSE06": 10.0, "PBEsol": 11.4}, {"member": "K", "note": "It's at 4i (0.3412, 0, 0.1853).", "r²SCAN": 22.3, "HSE06": 18.3, "PBEsol": 21.7}], "agreement": {"margin": 1.0, "all methods": {"on_each_member's_sign": {"agree": 3, "disagree": 0}, "on_each_pair's_order": {"agree": 2, "disagree": 0, "too_close_to_tell": 1}}, "HSE06 against r²SCAN": {"on_each_member's_sign": {"agree": 3, "disagree": 0}, "on_each_pair's_order": {"agree": 2, "disagree": 0, "too_close_to_tell": 1}, "mean_difference": -2.17, "mean_absolute_difference_as_percent_of_the_mean_size": 14.3, "mean_absolute_difference_in_changes_between_members_as_percent_of_their_mean_size": 29.0}, "PBEsol against r²SCAN": {"on_each_member's_sign": {"agree": 3, "disagree": 0}, "on_each_pair's_order": {"agree": 2, "disagree": 0, "too_close_to_tell": 1}, "mean_difference": -0.333, "mean_absolute_difference_as_percent_of_the_mean_size": 2.2, "mean_absolute_difference_in_changes_between_members_as_percent_of_their_mean_size": 3.7}}}, {"quantity": "the guest's mean stiffness against being moved alone, as a change in per cent from that of the atom that it replaces", "methods_and_checks": ["Each value is from VASP's force constants in that method, our T-matrix for one defect, and phono3py's Boltzmann equation, with our own sum over the three lowest branches. HSE06 and PBEsol take part of their force constants from r²SCAN, so the three aren't independent. Scattering by free carriers is left out, and for dopants that give them the measured added resistivity is typically four times r²SCAN's. For other impurities r²SCAN's is typically off by a factor of 1.6, either way. Both missed our pass mark of 1.5."], "members": [{"member": "Li", "note": "It's at 4i (0.0907, 0, 0.295).", "r²SCAN": -73.0, "HSE06": -74.0, "PBEsol": -72.0}, {"member": "Na", "note": "It's at 4i (0.3412, 0, 0.1853).", "r²SCAN": -51.0, "HSE06": -51.0, "PBEsol": -50.0}, {"member": "K", "note": "It's at 4i (0.3412, 0, 0.1853).", "r²SCAN": -35.0, "HSE06": -34.0, "PBEsol": -34.0}], "agreement": {"margin": 2.0, "all methods": {"on_each_member's_sign": {"agree": 3, "disagree": 0}, "on_each_pair's_order": {"agree": 3, "disagree": 0}}, "HSE06 against r²SCAN": {"on_each_member's_sign": {"agree": 3, "disagree": 0}, "on_each_pair's_order": {"agree": 3, "disagree": 0}, "mean_difference": 0.0, "mean_absolute_difference_as_percent_of_the_mean_size": 1.3, "mean_absolute_difference_in_changes_between_members_as_percent_of_their_mean_size": 5.3}, "PBEsol against r²SCAN": {"on_each_member's_sign": {"agree": 3, "disagree": 0}, "on_each_pair's_order": {"agree": 3, "disagree": 0}, "mean_difference": 1.0, "mean_absolute_difference_as_percent_of_the_mean_size": 1.9, "mean_absolute_difference_in_changes_between_members_as_percent_of_their_mean_size": 0.0}}}]}